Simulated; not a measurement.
{"formula": "PbBiSbO6", "space_group": "P-31c", "property": "band gap", "method": {"name": "HSE06, without phonons or spin–orbit coupling, but for the values that name the coupling", "program": "dft", "known_error": "In our tests on 56 compounds of Tl, Pb or Bi, HSE06 without spin–orbit coupling missed the measured gap by 0.5 eV on average, and was usually too wide."}, "notes": ["HSE06's band edges were sought on its k-mesh, at points where the ground state's bands lie at or near their edges, and where its own levels pointed to a narrower gap. So a place that symmetry doesn't fix is usually taken from those bands, and is only rough.", "The change that spin–orbit coupling makes to the gap is from HSE06 made self-consistent with it.", "In our tests on 16 gaps under 4 eV, HSE06 with the coupling was 0.2 eV narrower than measured on average, and it can be 1 eV narrower in an ionic crystal.", "Coordinates of k are in the reciprocal axes of the conventional cell."], "structure": {"cell": {"a": 5.491, "c": 9.83}, "sites": [["Pb", "2c", "1/3", "2/3", 0.25], ["Bi", "2b", 0, 0, 0], ["Sb", "2d", "2/3", "1/3", 0.25], ["O", "12i", 0.0243, 0.3716, 0.6368]], "relaxed_in": "r²SCAN", "starting_structure": "a calculated one from the Alexandria database"}, "values": {"band_gap_eV": 2.42, "gap_type": "indirect", "valence_top_at": "near k = (0.33, 0.33, 0.33)", "conduction_bottom_at": "Γ", "least_direct_gap_eV": 2.87, "least_direct_gap_at": "Γ", "band_gap_with_spin_orbit_eV": 2.24, "least_direct_gap_with_spin_orbit_eV": 2.7}, "ground_state": {"method": "r²SCAN", "program": "dft", "energy_above_hull_meV_per_atom": 37, "band_gap_eV": 1.77, "band_gap_with_spin_orbit_eV": 1.63, "magnetic_order": "none"}, "run_times": {"this_property": ["HSE06 single point with band energies, 2 runs (18 atoms, bands at 1 k-point): 17 s (18 k-points) and 42 s (48 k-points) on 16 vCPUs (Intel Xeon).", "HSE06+SOC single point with band energies (18 atoms, 18 k-points, bands at 1 k-point): 4.7 min on 16 vCPUs (Intel Xeon).", "Together these used 91 vCPU-minutes."]}}